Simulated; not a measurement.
{"formula": "Ca3Mg2In3", "space_group": "Immm", "property": "Bader charges", "method": {"name": "r²SCAN, with Bader's analysis of the density", "program": "our DFT code", "known_error": "In our tests on over 100 crystals, our DFT code's and VASP's mean charges of an element differed by 0.01 e in the median, and by about 0.3 e at most, in perchlorates, where our DFT code's match a calculation with all the electrons."}, "notes": ["Sites are numbered by element in the order of the structure's list, and are given only where an element's atoms differ by 0.05 e or more.", "A Bader charge is not an oxidation state: in a salt it's usually smaller, and in an alloy it also counts how the atoms share the space.", "Our own script averages the atoms' charges, and gives any maximum of the density on a bond between two like atoms of a non-metal or metalloid to those atoms.", "Electrons between the atoms, as in an electride, count as an atom's unless the density has a maximum there."], "values": {"mean_charges_e": {"Ca": 1.25, "Mg": 1.13, "In": -2.0}, "charges_of_unlike_sites_e": {"In1": -1.27, "In2": -2.37}, "mean_basin_volumes_Å3": {"Ca": 16.0, "Mg": 11.4, "In": 46.8}}, "structure": {"cell": {"a": 4.733, "b": 4.954, "c": 18.018}, "sites": [["Ca", "2a", 0, 0, 0], ["Ca", "4j", 0.5, 0, 0.3719], ["Mg", "4i", 0, 0, 0.2462], ["In", "2c", 0.5, 0.5, 0], ["In", "4j", 0.5, 0, 0.1432]], "relaxed_in": "r²SCAN", "starting_structure": "a calculated one from the Alexandria database"}, "ground_state": {"method": "r²SCAN", "program": "our DFT code", "energy_above_hull_meV_per_atom": 71, "magnetic_order": "none"}, "run_times": {"this_property": ["Our DFT code, r²SCAN single point with Bader charges (8 atoms, 480 k-points): 25 s on 4 vCPUs (AMD EPYC)."]}}